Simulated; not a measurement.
{"formula": "VBi", "space_group": "Pmma", "property": "electric field gradients and quadrupole couplings", "method": {"name": "r²SCAN+rVV10", "program": "dft", "known_error": "In our tests on 74 crystals, none a known magnet or with a U, 83 quadrupole couplings lay typically 10% from the measured ones, but small ones can be far off, and in four salts with nearly degenerate d orbitals Fe's Mössbauer splittings were mostly 1.6 to 3 times too large."}, "notes": ["The gradients are for atoms at rest. Vzz is the tensor's principal value of largest size. A coupling is the size of eQVzz/h, for the isotope's tabulated quadrupole moment Q (Stone, IAEA, INDC(NDS)-0833, 2021, and for Bi arXiv:2503.19488). A site's number counts its element's sites in the structure's order. The gradients are calculated with harder PAW data than usual, which can change the gradients at elements other than Bi by about a tenth.", "Spin–orbit coupling is left out, which can move the gradients at and beside Bi. In our tests it moved some heavy elements' by next to nothing, and Bi's in Bi₂Se₃ by over half.", "The gradients are those of the magnetic state, whose order, uneven filling of the orbitals or slight distortion can give a site a gradient or an asymmetry that the structure's symmetry forbids. Where it makes a site's atoms differ, the largest is given. An NQR line leaves out the hyperfine field of that order, which would split it.", "The remaining notes are on the crystal's structure and ground state.", "r²SCAN+rVV10 can give a metal moments that are too large, or that the real one lacks, and can choose the wrong order."], "caution": "Some of these results are doubtful; see the notes after them.", "values": {"sites": {"V1": {"Vzz_1e21_V_per_m2": 7.55, "asymmetry": 0.29, "isotope": "51V", "quadrupole_coupling_size_MHz": 9.5, "highest_NQR_line_MHz": 2.02}, "V2": {"Vzz_1e21_V_per_m2": -5.28, "asymmetry": 0.11, "isotope": "51V", "quadrupole_coupling_size_MHz": 6.64, "highest_NQR_line_MHz": 1.42}, "Bi1": {"Vzz_1e21_V_per_m2": 72.8, "asymmetry": 0.02, "Vzz_axis": "along a", "isotope": "209Bi", "quadrupole_coupling_size_MHz": 743, "highest_NQR_line_MHz": 124}, "Bi2": {"Vzz_1e21_V_per_m2": -51.2, "asymmetry": 0.37, "Vzz_axis": "along c (towards a neighbouring V)", "isotope": "209Bi", "quadrupole_coupling_size_MHz": 523, "highest_NQR_line_MHz": 86.1}}}, "structure": {"cell": {"a": 5.473, "b": 4.239, "c": 7.902}, "sites": [["V", "2a", 0, 0, 0], ["V", "2f", 0.25, 0.5, 0.0947], ["Bi", "2e", 0.25, 0, 0.3311], ["Bi", "2f", 0.25, 0.5, 0.7514]], "relaxed_in": "r²SCAN+rVV10", "starting_structure": "a calculated one from the Open Quantum Materials Database"}, "ground_state": {"method": "r²SCAN+rVV10", "program": "dft", "energy_above_hull_meV_per_atom": 84, "magnetic_order": "ferrimagnetic", "kind_of_order_is_decided_in_this_method": false}, "notes_on_the_results": {"notes": ["By Löwdin's projections, Bi1's p orbital along the axis of Vzz holds 0.94 electrons, and the two across it 1.23 each on average; Bi2's p orbital along the axis of Vzz holds 1.23 electrons, and the two across it 1.06 each on average. These counts move charge from anions to cations, so they compare only between sites with like neighbours, and to about 0.03 electron. In our tests such counts followed large changes of a gradient, but not always those of about 10%.", "At V1 and V2, a coarser mesh of k-points may change the gradient by up to a quarter, or by 0.04 × 10²¹ V/m² where it is small.", "The remaining notes are on the crystal's structure and ground state.", "Another structure of this formula, one built by analogy with a form of VP, in space group Cmcm, lies 24 meV per atom below the crystal."]}, "run_times": {"this_property": ["r²SCAN+rVV10 single point with electric field gradients, 2 runs (8 atoms, spin-polarised, 800 eV cutoff): 3.1 min (1,056 k-points) and 3.3 min (2,156 k-points) on 16 vCPUs.", "r²SCAN+rVV10 single point (8 atoms, 504 k-points, spin-polarised): 47 s on 16 vCPUs (AMD EPYC).", "Together these used 1.9 vCPU-hours."]}}